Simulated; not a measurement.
{"formula": "Ti4Zn2CN", "space_group": "P-3m1", "property": "orbital make-up of the electronic states", "method": {"name": "r²SCAN, with Löwdin's projections of the states", "program": "our DFT code", "known_error": "In our tests on 61 crystals, our DFT code and VASP agreed within 0.05 eV on a centre and 1 point on a share nine times in ten, but another choice of orbitals often changes a share by 10 to 60% of itself, and typically moves a centre by 0.1 eV, or by 0.3 for an early metal's d and 0.7 for a metal's p."}, "notes": ["Our DFT code projects the states on free atoms' orbitals, made orthogonal by Löwdin's method, and our own script averages over energy, so counts and shares are approximate.", "A shell's centre is the mean energy of the middle 80% of its filled states, over all its element's atoms, and its marks are the means around their 10% and 90% points. Its count includes its share of the bonds, so a formally empty shell has one too.", "What a shell has below the lowest energy that is counted, as in the 2s bands of N, O and F, is left out, so its count can be short.", "In our tests against measurement (in arXiv:1505.05245 and arXiv:2007.11150), r²SCAN put the d states of Zn and Cd 1.6 to 3.2 eV too high.", "Energies are from the Fermi level, and states are counted down to −12 eV, or −17 for Zn 3d. A shell may have gaps between its marks, so its centre is a mean and needn't be a level. Weight in a distant band can pull a mark far out, and the centre too.", "Densities of states are of both spins, and are converged to about 5%, except beside narrow peaks and in dips. Those at the Fermi level are averaged over about 0.1 eV, so beside a steep edge they take in its tail.", "The rest of the states lies in shells that aren't named, such as most elements' outer s, or in no orbital, as between the atoms. Most metals' empty p shells aren't projected on, so their neighbours' counts and shares take in part of that weight."], "structure": {"cell": {"a": 3.024, "c": 13.489}, "sites": [["Ti", "2d", "1/3", "2/3", 0.0857], ["Ti", "2d", "1/3", "2/3", 0.4168], ["Zn", "2d", "1/3", "2/3", 0.7473], ["C", "1a", 0, 0, 0], ["N", "1b", 0, 0, 0.5]], "relaxed_in": "r²SCAN", "starting_structure": "a calculated one from the Open Quantum Materials Database"}, "values": {"filled_shells": {"Ti 3d": {"electrons_per_atom": 2.8, "centre_eV": -2.19, "lower_mark_eV": -6.0, "upper_mark_eV": -0.3}, "Zn 3d": {"electrons_per_atom": 9.9, "centre_eV": -6.88, "lower_mark_eV": -7.1, "upper_mark_eV": -6.6}, "C 2p": {"electrons_per_atom": 3.4, "centre_eV": -3.46, "lower_mark_eV": -4.9, "upper_mark_eV": -2.3}, "N 2p": {"electrons_per_atom": 4.2, "centre_eV": -5.51, "lower_mark_eV": -6.7, "upper_mark_eV": -4.6}}, "states_at_the_fermi_level_per_eV_per_atom": 0.51, "mean_states_per_eV_per_atom_in_ranges_from_the_fermi_level": {"−1.5 to 0 eV": 0.69, "−0.3 to 0 eV": 0.49, "0 to 0.3 eV": 0.56, "0 to 1.5 eV": 0.54}, "shares_at_the_fermi_level_percent": {"Ti 3d": 79, "C 2p": 2, "N 2p": 2, "Zn 3d": 1, "the rest": 16}, "states_at_the_fermi_level_per_eV_per_atom_of_its_element": {"Ti 3d": 0.82, "Zn 3d": 0.02, "C 2p": 0.07, "N 2p": 0.063}}, "ground_state": {"method": "r²SCAN", "program": "our DFT code", "energy_above_hull_meV_per_atom": 64, "magnetic_order": "none"}, "notes_on_the_results": {"notes": ["Within 1.5 eV of the Fermi level the density of states, per eV and atom and averaged over about 0.1 eV, is highest (1.00) at −0.70 eV. It stays above half of that from −1.43 to −0.23 eV. Within 1.5 eV of the Fermi level it is lowest (0.39) at the lower end of that range."]}, "run_times": {"this_property": ["Our DFT code, r²SCAN single point with density of states (8 atoms, 507 k-points, 3,125-point k-mesh for the density of states): 11 s on 16 vCPUs (AMD EPYC)."]}}